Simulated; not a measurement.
{"formula": "Sc2Rh4Pd2B", "space_group": "I4/mmm", "property": "plasma frequency and Fermi velocity", "method": {"name": "r²SCAN", "program": "The DFT code and BoltzTraP2 26.3.1", "known_error": "In our tests on 28 metals, its plasma frequencies missed the measured ones by 13% in the median and were mostly too high, most of all in the magnets Fe and FeSn, at 1.7 and 2.6 times the measured."}, "notes": ["BoltzTraP2 interpolated the bands from 150 irreducible k-points. The sums over the Fermi surface are at 300 K, without spin–orbit coupling. The plasma frequency is Drude's, unscreened. All electrons are taken to have one mean free path λ, which isn't calculated. Correlations that make electrons heavier are left out.", "These are the figures of the magnetic order that is given, and can change much with that order."], "caution": "The crystal's structure or ground state is in some doubt; see the notes after the results.", "values": {"plasma_frequency_eV": 4.18, "rms_fermi_velocity_1e5_m_per_s": 3.62, "resistivity_times_mean_free_path_1e-16_ohm_m2": 11.3, "lowest_plasma_frequency_eV": 3.75, "highest_plasma_frequency_eV": 4.38, "resistivity_times_mean_free_path_along_best_axis_1e-16_ohm_m2": 10.4, "resistivity_times_mean_free_path_along_worst_axis_1e-16_ohm_m2": 13.4, "spin_polarisation_of_current_percent": -22}, "structure": {"cell": {"a": 5.677, "c": 8.003}, "sites": [["Sc", "4d", 0, 0.5, 0.25], ["Rh", "8h", 0.2561, 0.2561, 0], ["Pd", "4e", 0, 0, 0.2606], ["B", "2a", 0, 0, 0]], "relaxed_in": "r²SCAN", "starting_structure": "a calculated one from the Alexandria database"}, "ground_state": {"method": "r²SCAN", "program": "dft", "energy_above_hull_meV_per_atom": 23, "magnetic_order": "ferromagnetic", "kind_of_order_is_decided_in_this_method": false}, "notes_on_the_results": {"notes": ["The plasma frequency is 4.38 eV in the ab plane and 3.75 along c, with a root mean square of 4.18.", "The resistivity times λ is 10.4 × 10⁻¹⁶ Ω m² in the ab plane and 13.4 along c, with a harmonic mean of 11.3.", "The mean plasma frequency is 2.61 eV for the majority spin and 3.26 eV for the minority spin, which add in squares. In these sums the two spins have 0.38 and 0.35 states per eV and atom, with root-mean-square velocities of 3.13 and 4.08 × 10⁵ m/s. With one relaxation time, the current's spin polarisation is 22%, in favour of the minority spin.", "The remaining notes are on the crystal's structure and ground state.", "The magnetic order is undecided, since the lowest states are too close to rank with confidence. DFT often gives a metal weak moments that the real one lacks, so this one's may not be real."]}, "run_times": {"this_property": ["r²SCAN single point with band energies, 3 runs (9 atoms, 9×9×9 k-mesh, spin-polarised): from 14 s (bands at 59 k-points) to 28 s (bands at 320 k-points) on 16 vCPUs (AMD EPYC), summing to 60 s.", "BoltzTraP2, band interpolation and Boltzmann transport, 2 runs (9 atoms, 18 bands): 14 s (59 irreducible k-points) and 15 s (150 irreducible k-points) on 4 vCPUs (AMD EPYC).", "Together these used 18 vCPU-minutes."]}}